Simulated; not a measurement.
{"material": "amorphous SiO₂/largely crystalline HfO₂ with an oxide layer of 75% Zr and 25% Sr", "family": "dipole layers between amorphous silica and largely crystalline hafnia", "design": {"dopant": "Sr", "codopant": "Zr", "share": 75}, "added_cations_1e14_per_cm2": {"Sr": 1.81, "Zr": 5.44}, "method": "Learned potentials made this structure. NEP89 quenched the two films, and PET-MAD relaxed them, and then, with every mass set to 25 u, melted the middle of the stack at 5000 K, held it at 3200 K for 4.5 ps, cooled it to 1400 K in 9 ps and then to 100 K, and relaxed it. r²SCAN at 500 eV (PAW, Γ point, dipole correction) then relaxed it for up to 12 steps, towards 0.12 eV/Å. Atoms tagged 0 stayed where the potentials put them, and those tagged 2 moved as one body. The undoped stacks' and crystalline oxides' values were calculated beforehand in the DFT code, with the same PAW files. A threshold shift is the vacuum step of a blank, which is the same stack with a layer of HfO₂, less this stack's.", "check_against_measurements": "This method missed its check: for six elements, differences between mean shifts were 0.32 V off, where 0.25 was allowed and predicting no change gives 0.44. That supports a large change's direction, and not its size. The other quantities are unchecked. Measured with Sr alone, in other stacks: the most negative of five caps of unknown dose (Kirsch et al., Applied Physics Letters, 2008), whose shifts were 0.25 to 0.6 V in size (Sivasubramani et al., VLSI Symposium 2007). No measured shift was compared for Zr.", "limits": "There is no silicon channel, gate metal or fixed charge, and the layer was put at the interface by hand. The potentials have no explicit long-range electrostatics. PET-MAD's energies favour large dipoles more than r²SCAN's do, so it probably exaggerates differences between layers. The slab's free faces can set its gap. The melt's height is fixed by an assumed volume for each oxide, which the added thickness mostly repeats.", "note": "This is one small glass. Its step scatters from glass to glass by 0.6 to 1.2 V, depending on the layer, so only the mean of many is a prediction. A state's shares are as the DFT code divides it among the atoms, and another division would give other shares.", "zero_of_the_shifts": "The blank only adds HfO₂ to HfO₂, which should shift nothing, yet its vacuum step lies 0.26 ± 0.05 V from that of the stack with no layer, for an unknown cause. So the zero of these shifts is unsure by about that much, and those from the blank were mostly more negative than the measured ones.", "threshold_shift_of_all_cells_V": {"mean": -0.429, "standard_error": 0.064, "cells": 127, "mean_from_the_stack_with_no_layer": -0.161}, "r2SCAN": {"vacuum_step_hafnia_less_silica_eV": -0.396, "slab_gap_eV": 4.047, "highest_filled_state_shares": {"O": 0.95, "Si": 0.0, "Hf": 0.05, "Zr": 0.0, "Sr": 0.0}, "lowest_empty_state_shares": {"O": 0.55, "Si": 0.16, "Hf": 0.04, "Zr": 0.2, "Sr": 0.04}, "threshold_shift_V": -1.197, "largest_force_left_eV_per_angstrom": 0.099, "dopants": {"Sr": {"effective_coordination_number": 5.19, "oxygen_bond_angstrom": 2.483, "share_of_its_oxygens_on_Si": 0.73, "share_of_its_oxygens_on_Hf": 0.45}, "Zr": {"effective_coordination_number": 5.04, "oxygen_bond_angstrom": 2.067, "share_of_its_oxygens_on_Si": 0.33, "share_of_its_oxygens_on_Hf": 0.7}}, "Si_O_Si_bridges": 40, "oxygens_on_one_Si": 15, "O_O_bonds": 0}, "structure_from_the_learned_potentials": {"cell_angstrom": [10.5, 10.5, 29.0], "elements": "O O O Si O Si O Si O O O Si Si O Si O Si O O Si O O O Si Si O O O Si Si O Si O Si O Si O Si O Si O O Si O Si O O O O Si O O O O O O O O O O Si O Si O Si O O O O O Si O O O O O Hf O Hf Hf Hf Hf O O O O Hf O O Hf O O Hf O O Hf O O Hf O O O Hf O O O O Hf O Hf Hf O O O Hf O Hf O Hf O Hf O O Hf O O O O O O O O O O Hf Hf O Hf O Hf O O Hf O O Zr Zr O O O O O O O Sr O Zr O O O Zr O Zr O Zr Sr", "tags": "0001011001011100000101101101110001101010100110110100101011000011010100011111211122112121222222122211211121212212221112121112222121121121221221121111111111111111111111", "positions_angstrom": [[5.747, 2.725, 7.533], [1.735, 3.892, 5.564], [0.318, 4.396, 7.711], [6.234, 3.086, 9.07], [6.294, 5.914, 7.393], [5.328, 4.069, 11.484], [9.671, 5.234, 10.101], [0.259, 4.372, 6.083], [9.318, 0.576, 5.303], [6.094, 7.744, 11.852], [5.131, 6.697, 5.297], [9.753, 8.742, 11.278], [0.112, 5.424, 8.915], [9.654, 2.296, 12.198], [8.843, 1.992, 5.963], [10.344, 5.91, 5.68], [7.461, 5.685, 8.495], [9.013, 8.357, 5.942], [1.593, 8.544, 7.667], [6.768, 8.027, 10.42], [6.5, 4.325, 5.342], [5.776, 8.889, 9.481], [10.017, 7.653, 12.405], [5.953, 2.95, 5.944], [1.584, 8.053, 9.205], [2.108, 5.589, 13.743], [3.918, 0.04, 8.529], [2.808, 9.409, 13.007], [5.718, 3.986, 15.298], [4.285, 8.968, 8.857], [9.634, 3.344, 5.473], [9.035, 6.769, 6.144], [1.346, 0.962, 8.335], [2.19, 0.432, 13.194], [6.869, 4.138, 11.988], [6.416, 5.857, 5.764], [0.388, 8.655, 10.082], [2.049, 9.017, 6.184], [6.474, 1.824, 10.109], [10.226, 0.905, 8.366], [7.075, 6.534, 9.804], [4.352, 7.884, 7.636], [3.193, 3.701, 6.292], [1.336, 6.437, 9.026], [3.704, 5.55, 13.46], [0.735, 9.336, 5.327], [3.062, 8.396, 9.81], [4.339, 4.427, 14.479], [9.304, 1.963, 7.532], [5.883, 1.429, 11.665], [8.743, 6.346, 7.717], [9.842, 10.011, 7.639], [4.774, 2.602, 11.933], [4.4, 3.028, 5.379], [8.268, 8.622, 10.581], [3.531, 5.275, 6.773], [5.19, 4.08, 9.842], [4.292, 5.242, 11.995], [7.236, 1.981, 5.628], [2.794, 10.474, 6.291], [9.833, 9.723, 6.039], [7.792, 6.409, 5.189], [10.401, 1.101, 11.486], [9.834, 10.17, 12.002], [3.943, 6.858, 6.4], [9.95, 1.117, 9.919], [7.516, 4.09, 8.812], [3.34, 1.235, 13.992], [2.828, 7.73, 5.586], [3.059, 2.506, 7.414], [2.815, 0.906, 7.644], [5.209, 10.466, 11.715], [0.757, 10.177, 19.147], [9.907, 4.649, 16.437], [9.151, 2.866, 20.116], [4.756, 7.273, 17.594], [0.345, 5.646, 23.381], [5.575, 2.36, 15.529], [0.145, 1.132, 15.848], [0.247, 1.473, 19.718], [2.096, 8.31, 22.276], [7.344, 5.646, 23.381], [0.161, 2.374, 17.827], [1.494, 2.679, 15.458], [7.346, 6.898, 21.797], [2.399, 7.911, 16.235], [9.094, 8.309, 22.279], [5.653, 2.911, 20.183], [7.343, 4.174, 21.993], [5.592, 3.059, 22.283], [0.344, 9.425, 21.993], [9.093, 4.498, 23.808], [7.346, 0.394, 23.387], [7.342, 1.648, 21.805], [6.145, 9.536, 14.284], [0.344, 0.393, 23.387], [5.599, 9.747, 23.808], [2.094, 4.496, 23.81], [2.059, 3.807, 18.243], [1.862, 2.721, 19.971], [7.347, 9.427, 21.989], [7.509, 10.293, 16.908], [7.292, 6.963, 19.72], [7.293, 3.16, 18.155], [5.589, 1.69, 23.759], [6.035, 0.308, 19.222], [2.093, 6.938, 23.748], [0.157, 6.748, 19.652], [5.594, 6.941, 23.75], [3.843, 5.646, 23.379], [8.283, 2.984, 13.465], [3.841, 4.173, 21.99], [9.092, 9.745, 23.811], [9.096, 1.688, 23.759], [3.711, 6.43, 16.166], [5.61, 8.187, 20.136], [5.602, 9.399, 18.002], [2.092, 1.686, 23.761], [9.079, 9.34, 18.169], [5.592, 4.5, 23.805], [1.845, 9.163, 17.805], [5.782, 5.67, 19.582], [2.031, 7.555, 19.949], [2.092, 3.056, 22.285], [0.344, 6.898, 21.795], [3.845, 6.899, 21.795], [2.097, 9.744, 23.806], [3.749, 2.806, 17.609], [9.097, 6.939, 23.753], [8.856, 0.453, 19.316], [0.122, 7.852, 18.018], [0.344, 1.646, 21.803], [3.437, 5.112, 18.951], [5.438, 4.871, 16.636], [9.092, 3.058, 22.284], [3.985, 7.066, 19.551], [3.841, 1.647, 21.803], [5.597, 8.31, 22.276], [9.092, 8.118, 20.144], [3.846, 0.393, 23.386], [3.849, 9.426, 21.992], [8.725, 5.689, 19.188], [7.274, 1.722, 19.695], [0.344, 4.173, 21.993], [8.751, 1.68, 15.056], [5.28, 4.011, 18.569], [6.768, 0.605, 15.314], [7.129, 4.238, 14.639], [1.523, 1.065, 11.826], [2.076, 0.404, 16.754], [3.631, 9.127, 18.672], [4.905, 0.045, 16.433], [10.179, 9.84, 16.539], [0.899, 0.248, 14.212], [8.503, 5.884, 12.074], [2.234, 5.114, 16.519], [9.22, 4.024, 18.163], [4.241, 6.976, 14.125], [9.747, 4.44, 13.705], [7.37, 8.176, 18.129], [4.882, 8.943, 12.966], [0.56, 4.93, 18.971], [0.783, 4.467, 14.997], [6.941, 1.482, 12.936], [3.564, 1.515, 15.979], [0.95, 8.267, 14.275]]}, "structure_after_r2SCAN": {"cell_angstrom": [10.5, 10.5, 29.0], "elements": "O O O Si O Si O Si O O O Si Si O Si O Si O O Si O O O Si Si O O O Si Si O Si O Si O Si O Si O Si O O Si O Si O O O O Si O O O O O O O O O O Si O Si O Si O O O O O Si O O O O O Hf O Hf Hf Hf Hf O O O O Hf O O Hf O O Hf O O Hf O O Hf O O O Hf O O O O Hf O Hf Hf O O O Hf O Hf O Hf O Hf O O Hf O O O O O O O O O O Hf Hf O Hf O Hf O O Hf O O Zr Zr O O O O O O O Sr O Zr O O O Zr O Zr O Zr Sr", "tags": "0001011001011100000101101101110001101010100110110100101011000011010100011111211122112121222222122211211121212212221112121112222121121121221221121111111111111111111111", "positions_angstrom": [[5.747, 2.725, 7.533], [1.735, 3.892, 5.564], [0.318, 4.396, 7.711], [6.184, 3.147, 9.052], [6.294, 5.914, 7.393], [5.085, 4.198, 11.333], [9.566, 5.291, 10.068], [0.259, 4.372, 6.083], [9.318, 0.576, 5.303], [6.025, 7.885, 11.791], [5.131, 6.697, 5.297], [9.707, 8.758, 11.207], [0.06, 5.43, 8.915], [9.277, 2.256, 12.113], [8.843, 1.992, 5.963], [10.344, 5.91, 5.68], [7.461, 5.685, 8.495], [9.013, 8.357, 5.942], [1.593, 8.544, 7.667], [6.731, 8.097, 10.365], [6.5, 4.325, 5.342], [5.78, 8.961, 9.404], [9.884, 7.662, 12.339], [5.953, 2.95, 5.944], [1.573, 8.05, 9.204], [1.83, 5.682, 13.466], [3.918, 0.04, 8.529], [2.534, 9.652, 12.978], [5.394, 4.224, 15.14], [4.272, 8.976, 8.843], [9.634, 3.344, 5.473], [9.035, 6.769, 6.144], [1.346, 0.962, 8.335], [1.967, 0.689, 13.136], [6.609, 4.238, 11.893], [6.416, 5.857, 5.764], [0.383, 8.689, 10.061], [2.049, 9.017, 6.184], [6.335, 1.899, 10.104], [10.226, 0.905, 8.366], [7.026, 6.585, 9.766], [4.352, 7.884, 7.636], [3.193, 3.701, 6.292], [1.288, 6.442, 9.033], [3.424, 5.67, 13.239], [0.735, 9.336, 5.327], [3.06, 8.384, 9.811], [4.079, 4.524, 14.19], [9.304, 1.963, 7.532], [5.585, 1.532, 11.581], [8.743, 6.346, 7.717], [9.842, 10.011, 7.639], [4.484, 2.733, 11.725], [4.4, 3.028, 5.379], [8.24, 8.684, 10.477], [3.531, 5.275, 6.773], [5.103, 4.191, 9.688], [4.052, 5.4, 11.769], [7.236, 1.981, 5.628], [2.794, 10.474, 6.291], [9.833, 9.723, 6.039], [7.792, 6.409, 5.189], [10.202, 1.157, 11.468], [9.8, 10.161, 11.999], [3.943, 6.858, 6.4], [9.843, 1.085, 9.887], [7.516, 4.09, 8.812], [3.1, 1.54, 13.89], [2.828, 7.73, 5.586], [3.059, 2.506, 7.414], [2.815, 0.906, 7.644], [4.91, 10.574, 11.56], [0.219, 10.487, 18.944], [9.549, 4.952, 16.198], [8.663, 3.223, 19.886], [4.303, 7.576, 17.404], [-0.172, 5.999, 23.161], [5.235, 2.626, 15.493], [-0.227, 1.459, 15.75], [-0.264, 1.803, 19.52], [1.579, 8.664, 22.057], [6.827, 6.0, 23.161], [-0.322, 2.683, 17.619], [1.169, 2.988, 15.379], [6.829, 7.252, 21.578], [1.976, 8.244, 16.043], [8.578, 8.663, 22.06], [5.163, 3.263, 19.954], [6.826, 4.528, 21.774], [5.075, 3.412, 22.063], [-0.173, 9.778, 21.774], [8.576, 4.852, 23.589], [6.829, 0.747, 23.167], [6.826, 2.001, 21.586], [5.731, 9.658, 14.163], [-0.172, 0.746, 23.168], [5.082, 10.1, 23.589], [1.578, 4.85, 23.591], [1.603, 4.139, 18.054], [1.357, 3.062, 19.76], [6.83, 9.781, 21.77], [7.167, 10.582, 16.672], [6.802, 7.293, 19.507], [6.826, 3.515, 17.936], [5.072, 2.044, 23.54], [5.585, 0.661, 18.975], [1.576, 7.292, 23.529], [-0.355, 7.062, 19.44], [5.077, 7.295, 23.531], [3.326, 6.0, 23.159], [7.972, 3.136, 13.343], [3.324, 4.526, 21.771], [8.576, 10.098, 23.592], [8.579, 2.042, 23.54], [3.295, 6.777, 15.947], [5.125, 8.534, 19.916], [5.122, 9.688, 17.848], [1.575, 2.04, 23.542], [8.625, 9.677, 17.969], [5.075, 4.854, 23.585], [1.357, 9.449, 17.654], [5.28, 6.015, 19.412], [1.511, 7.907, 19.7], [1.575, 3.409, 22.066], [-0.173, 7.251, 21.576], [3.328, 7.252, 21.576], [1.58, 10.098, 23.587], [3.318, 3.155, 17.456], [8.58, 7.293, 23.533], [8.367, 0.806, 19.103], [-0.378, 8.139, 17.796], [-0.173, 2.0, 21.584], [2.945, 5.456, 18.756], [5.014, 5.202, 16.392], [8.576, 3.412, 22.065], [3.484, 7.394, 19.361], [3.324, 2.001, 21.584], [5.08, 8.664, 22.057], [8.593, 8.456, 19.925], [3.33, 0.747, 23.167], [3.332, 9.78, 21.773], [8.232, 6.033, 18.921], [6.791, 2.089, 19.474], [-0.172, 4.526, 21.774], [8.393, 1.916, 14.941], [4.827, 4.379, 18.352], [6.325, 0.833, 15.123], [6.839, 4.437, 14.527], [1.313, 1.302, 11.754], [1.69, 0.726, 16.681], [3.161, 9.425, 18.491], [4.505, 0.303, 16.245], [9.833, 10.122, 16.34], [0.643, 0.618, 14.127], [8.246, 6.027, 12.031], [1.854, 5.449, 16.295], [8.76, 4.37, 17.904], [3.93, 7.118, 13.903], [9.455, 4.524, 13.489], [6.895, 8.513, 17.929], [4.581, 9.035, 12.805], [0.077, 5.256, 18.738], [0.477, 4.734, 14.786], [6.547, 1.606, 12.925], [3.179, 1.819, 15.883], [0.4, 8.725, 14.248]]}, "run_times": ["melt and quench of 2 cells with the learned potential PET-MAD, 64 runs (166 atoms): 2,000 to 5,212 s each on 4 vCPUs (AMD EPYC, Intel Xeon).", "r²SCAN relaxation, 128 runs (166 atoms): 101 to 847 s each on 16 vCPUs (AMD EPYC, Intel Xeon).", "HSE06 single point, 4 runs (166 atoms): 490 to 643 s each on 16 vCPUs (AMD EPYC)."]}